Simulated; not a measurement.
{"material": "amorphous Sb₁₀Se₉₀", "family": "infrared chalcogenide glasses", "design": {"base": "Se", "second": "Sb", "second_percent": 10, "third": null, "third_percent": 0, "fourth": null, "fourth_percent": 0}, "nominal_atomic_percent": {"Sb": 10.0, "Se": 90.0}, "method": "One cell of this glass. A learned potential (a NEP) made a melt of about 100 atoms at 1400 K. The DFT code then cooled it on r²SCAN+rVV10's own forces, from 1200 to 300 K at 14 K/ps under 0.3 GPa, at Γ, with large-core PAW datasets, a cutoff of 300 eV, a smearing of 0.15 eV, steps of 10 fs and a loose convergence of the electrons. It then relaxed the atoms and the volume at 0 K, with its usual datasets. One cell's values scatter about the glass's. The load was chosen to bring six trial glasses near their measured densities when a learned potential cooled them. So fast a quench leaves more disorder than a real glass has, and the composition may really crystallise or unmix. The DFT code calculated the cells in r²SCAN+rVV10 at Γ, without spin. A cell counts as relaxed if no force is over 0.15 eV/Å. A learned potential proposes how the ions follow a strain or a field, and directions in which it slides are pinned. That can leave one cell's modulus a fifth too high. The moduli are Voigt's averages, an upper bound. Neighbours are counted within 0.4 Å of the sum of their covalent radii but not across four-membered rings, and their means are over the atoms. The mean bond length averages each kind of bond's median. The formation energy is from the elements' crystals, in the same build and at the same cutoff but on their own k-meshes, with no correction. The electrons' responses are plain r²SCAN's. ε∞ and the Born charges are by perturbation theory, on a shifted 2×2×2 mesh. The spectrum is the DFT code's, of independent electrons on a 2×2×2 mesh, with the empty bands raised by HSE06's shift. Tauc's line is fitted where α is 100,000 to 400,000 per cm. The index is at 1550 nm, from that spectrum alone. The index leaves out the defects' absorption, below the Tauc gap or under 0.25 eV in r²SCAN. From that cut up to the foot of the range of Tauc's fit, or to 0.2 eV above the cut if that is higher, ε₂ is capped by a curve of Tauc's form, (1 − cut/E)², which is scaled to meet the spectrum there, so that ε₂ falls to zero with no step. That shape is a choice. The cut, and the share of ε₂ that the cap keeps, are the whole glass's. A nearly gapless cell's index can be a fifth from the others'. In plain r²SCAN this cell's gap is 1.28 eV at Γ, but 1.11 eV on the spectrum's mesh, so a gap at Γ overstates its band gap.", "check_against_measurements": "None of these values has been checked against measurements.", "atoms_in_the_cell": {"Sb": 10, "Se": 90}, "density_g_per_cm3": 4.476, "youngs_modulus_gpa": null, "mean_coordination": 2.1, "mean_bond_length_angstrom": 2.437, "formation_energy_ev_per_atom": 0.027, "static_dielectric_constant": 10.219, "refractive_index": 2.769, "tauc_gap_ev": 1.477, "bulk_modulus_gpa": null, "shear_modulus_gpa": null, "electronic_dielectric_constant": 7.952, "hse06_gap_between_levels_at_gamma_ev": 1.786, "failures": [], "structure_relaxed_by_dft": {"cubic_cell_side_angstrom": 14.563, "positions_angstrom": {"Sb": [[9.775, 8.682, 0.42], [3.331, 3.552, 12.386], [12.144, 0.2, 3.738], [4.931, 7.882, 3.944], [7.436, 6.551, 11.811], [6.25, 4.219, 4.699], [4.53, 9.318, 12.215], [12.566, 12.802, 8.149], [1.284, 4.365, 9.699], [13.127, 8.386, 6.465]], "Se": [[11.284, 0.469, 7.596], [9.417, 2.256, 4.968], [1.034, 9.247, 6.574], [9.072, 12.727, 5.61], [0.718, 7.964, 10.269], [8.222, 13.768, 3.647], [12.724, 12.236, 11.75], [0.086, 14.066, 3.499], [11.719, 9.635, 9.186], [6.159, 1.898, 14.152], [5.377, 12.842, 13.513], [12.501, 11.809, 5.688], [0.138, 12.108, 4.966], [13.277, 6.652, 10.392], [14.478, 10.966, 0.966], [10.612, 4.974, 0.95], [5.764, 3.591, 9.995], [0.678, 4.254, 2.067], [12.466, 9.966, 11.469], [9.427, 9.798, 4.042], [6.574, 13.69, 10.168], [11.972, 0.632, 1.141], [5.208, 2.012, 3.723], [3.035, 10.072, 10.156], [7.332, 6.485, 14.41], [12.454, 11.392, 2.048], [8.51, 14.119, 14.562], [10.572, 11.18, 0.641], [9.087, 14.164, 7.489], [1.411, 9.333, 4.236], [7.972, 9.589, 5.898], [12.373, 5.21, 13.948], [3.742, 12.308, 5.179], [7.831, 7.245, 6.125], [11.048, 2.472, 12.301], [13.058, 7.461, 13.959], [14.514, 1.681, 13.449], [4.776, 0.062, 0.288], [4.067, 4.918, 7.0], [4.525, 12.988, 3.102], [1.955, 1.276, 12.384], [8.355, 8.252, 2.601], [9.453, 6.774, 9.223], [3.233, 10.043, 1.016], [6.183, 12.373, 8.294], [6.717, 12.11, 2.938], [9.318, 3.125, 8.834], [11.285, 3.483, 5.609], [5.335, 9.269, 1.715], [2.556, 13.731, 8.066], [11.567, 6.286, 3.865], [2.451, 7.263, 3.733], [1.681, 12.191, 12.779], [13.146, 2.482, 4.449], [4.544, 13.447, 11.385], [10.339, 4.872, 10.183], [5.397, 5.657, 2.743], [9.846, 0.704, 11.283], [2.624, 8.585, 13.822], [8.341, 3.478, 3.255], [2.854, 3.174, 7.795], [7.291, 4.006, 8.209], [13.936, 3.544, 8.114], [6.502, 10.084, 8.904], [9.932, 13.508, 12.824], [13.965, 7.741, 1.535], [13.268, 2.651, 11.613], [0.884, 13.046, 0.243], [1.735, 2.175, 2.103], [14.315, 1.317, 8.936], [13.005, 6.275, 8.032], [0.575, 0.079, 7.092], [0.286, 12.936, 11.023], [4.371, 9.298, 8.386], [4.163, 14.292, 6.491], [4.478, 1.859, 9.204], [1.414, 5.137, 13.086], [4.957, 6.971, 11.263], [13.568, 6.153, 5.095], [12.1, 8.394, 2.86], [4.569, 3.551, 0.106], [9.753, 1.331, 1.02], [2.034, 5.665, 0.746], [8.584, 4.479, 14.429], [8.575, 8.918, 11.67], [9.987, 6.678, 6.885], [10.371, 11.502, 8.706], [7.881, 9.953, 13.661], [2.894, 1.87, 4.138], [2.043, 6.625, 8.767]]}}, "notes_on_the_results": {"why_null": "Values of youngs_modulus_gpa, bulk_modulus_gpa and shear_modulus_gpa that aren't known to be sound are left out."}, "run_times": ["melt and quench on a learned NEP in LAMMPS, and an anneal on PET-MAD-S 1.6, of which only 4 hot melts are used here, 6 runs (100 atoms): 789 to 1,122 s each on 4 vCPUs (AMD EPYC).", "r²SCAN+rVV10 dynamics in the DFT code, for one of a quench's four stages, 16 runs (100 atoms): 2,061 to 9,216 s each on 16 vCPUs (AMD EPYC, Intel Xeon).", "r²SCAN+rVV10 relaxation, 4 runs (100 atoms): 189 to 287 s each on 8 vCPUs (AMD EPYC).", "r²SCAN+rVV10 elastic constants in the DFT code, with the ions' moves proposed by the learned potential PET-MAD-S 1.6, 4 runs (100 atoms): 233 to 407 s each on 16 vCPUs (Intel Xeon).", "r²SCAN optical spectrum and HSE06 levels in the DFT code, 4 runs (100 atoms): 127 to 459 s each on 16 vCPUs (AMD EPYC, Intel Xeon).", "r²SCAN response to a field in the DFT code, 4 runs (100 atoms): 600 to 1,947 s each on 16 vCPUs (AMD EPYC, Intel Xeon).", "r²SCAN+rVV10 force constants in the DFT code, along moves proposed by the learned potential PET-MAD-S 1.6, 4 runs (100 atoms): 145 to 215 s each on 16 vCPUs (AMD EPYC, Intel Xeon)."]}